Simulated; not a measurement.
{"material": "amorphous SiO₂/largely crystalline HfO₂ with an oxide layer of 75% Sr and 25% Li", "family": "dipole layers between amorphous silica and largely crystalline hafnia", "design": {"dopant": "Sr", "codopant": "Li", "share": 25}, "added_cations_1e14_per_cm2": {"Li": 1.81, "Sr": 5.44}, "method": "Learned potentials made this structure. NEP89 quenched the two films, and PET-MAD relaxed them, and then, with every mass set to 25 u, melted the middle of the stack at 5000 K, held it at 3200 K for 4.5 ps, cooled it to 1400 K in 9 ps and then to 100 K, and relaxed it. r²SCAN at 500 eV (PAW, Γ point, dipole correction) then relaxed it for up to 12 steps, towards 0.12 eV/Å. Atoms tagged 0 stayed where the potentials put them, and those tagged 2 moved as one body. The undoped stacks' and crystalline oxides' values were calculated beforehand in the DFT code, with the same PAW files. A threshold shift is the vacuum step of a blank, which is the same stack with a layer of HfO₂, less this stack's.", "check_against_measurements": "This method missed its check: for six elements, differences between mean shifts were 0.32 V off, where 0.25 was allowed and predicting no change gives 0.44. That supports a large change's direction, and not its size. The other quantities are unchecked. No measured shift was compared for Li. Measured with Sr alone, in other stacks: the most negative of five caps of unknown dose (Kirsch et al., Applied Physics Letters, 2008), whose shifts were 0.25 to 0.6 V in size (Sivasubramani et al., VLSI Symposium 2007).", "limits": "There is no silicon channel, gate metal or fixed charge, and the layer was put at the interface by hand. The potentials have no explicit long-range electrostatics. PET-MAD's energies favour large dipoles more than r²SCAN's do, so it probably exaggerates differences between layers. The slab's free faces can set its gap. The melt's height is fixed by an assumed volume for each oxide, which the added thickness mostly repeats.", "note": "This is one small glass. Its step scatters from glass to glass by 0.6 to 1.2 V, depending on the layer, so only the mean of many is a prediction. A state's shares are as the DFT code divides it among the atoms, and another division would give other shares.", "zero_of_the_shifts": "The blank only adds HfO₂ to HfO₂, which should shift nothing, yet its vacuum step lies 0.26 ± 0.05 V from that of the stack with no layer, for an unknown cause. So the zero of these shifts is unsure by about that much, and those from the blank were mostly more negative than the measured ones.", "threshold_shift_of_all_cells_V": {"mean": -1.219, "standard_error": 0.075, "cells": 128, "mean_from_the_stack_with_no_layer": -0.954}, "r2SCAN": {"vacuum_step_hafnia_less_silica_eV": 0.435, "slab_gap_eV": 3.365, "highest_filled_state_shares": {"O": 0.95, "Si": 0.0, "Hf": 0.04, "Sr": 0.0, "Li": 0.0}, "lowest_empty_state_shares": {"O": 0.67, "Si": 0.29, "Hf": 0.0, "Sr": 0.03, "Li": 0.0}, "threshold_shift_V": -1.411, "largest_force_left_eV_per_angstrom": 0.067, "dopants": {"Li": {"effective_coordination_number": 3.47, "oxygen_bond_angstrom": 1.898, "share_of_its_oxygens_on_Si": 0.62, "share_of_its_oxygens_on_Hf": 0.62}, "Sr": {"effective_coordination_number": 4.77, "oxygen_bond_angstrom": 2.523, "share_of_its_oxygens_on_Si": 0.45, "share_of_its_oxygens_on_Hf": 0.65}}, "Si_O_Si_bridges": 43, "oxygens_on_one_Si": 10, "O_O_bonds": 0}, "structure_from_the_learned_potentials": {"cell_angstrom": [10.5, 10.5, 29.0], "elements": "O O O O O O Si O Si Si Si O O O O O Si Si Si O O O O O O Si Si Si O O O Si O O O O Si O O O O Si O O O O Si Si O O Si Si O O Si O O O O O Si Si Si Si O O O Si O O O Si O O Hf O O Hf O Hf O O O Hf O Hf O O O O Hf O Hf Hf Hf Hf O O O O O O Hf O O O Hf O Hf O O O O Hf O O Hf Hf O O O Hf O O Hf O Hf O O O Hf Hf O O O Hf Hf O O O O Hf O O Sr O O Sr Sr O Li O Sr O Sr O Li O Sr", "tags": "101110011011010001010010011000100001011110010000100011110011111001010101211122122221221112212111211211222111121122221212211221122111221221112221111111111111111", "positions_angstrom": [[8.175, 2.5, 10.13], [5.072, 6.774, 6.579], [5.605, 9.588, 10.342], [9.608, 0.991, 14.105], [1.904, 7.991, 11.905], [7.881, 7.636, 6.242], [1.552, 8.604, 6.584], [7.812, 10.238, 9.384], [3.054, 5.839, 9.806], [4.148, 9.952, 6.417], [7.771, 8.584, 14.868], [3.844, 7.203, 10.297], [2.979, 3.093, 6.486], [5.349, 0.947, 12.467], [3.766, 5.393, 8.309], [9.77, 1.144, 8.673], [4.413, 2.364, 6.718], [8.392, 8.709, 12.049], [8.202, 1.289, 9.077], [3.396, 4.728, 10.984], [1.189, 4.68, 8.068], [5.832, 3.13, 6.41], [1.146, 10.486, 12.461], [2.469, 7.542, 7.449], [9.342, 5.638, 5.52], [3.427, 4.014, 12.533], [4.715, 10.481, 11.365], [9.357, 4.074, 5.967], [6.7, 7.83, 8.433], [0.802, 9.751, 7.448], [1.477, 6.311, 9.82], [0.252, 5.694, 8.929], [4.373, 0.968, 5.869], [9.897, 6.681, 7.928], [2.63, 5.498, 5.986], [8.091, 4.558, 11.747], [3.447, 0.871, 8.871], [9.263, 8.404, 15.386], [0.703, 9.74, 9.995], [7.372, 2.122, 13.334], [10.139, 2.904, 11.998], [7.42, 2.819, 6.689], [1.883, 1.278, 8.687], [5.09, 3.578, 12.64], [0.444, 3.66, 5.879], [4.423, 2.023, 8.306], [1.805, 4.212, 6.611], [0.62, 0.262, 8.687], [7.441, 10.234, 14.659], [3.784, 10.035, 8.009], [9.432, 7.019, 6.388], [6.34, 7.835, 6.856], [3.904, 9.376, 12.183], [9.847, 4.736, 9.88], [6.899, 8.95, 9.632], [2.565, 2.656, 12.618], [8.34, 2.939, 5.281], [7.462, 1.465, 7.623], [3.073, 4.884, 13.817], [3.693, 0.792, 10.444], [5.715, 2.244, 13.395], [9.144, 3.659, 10.94], [3.554, 7.813, 11.835], [3.541, 6.37, 7.034], [8.438, 3.956, 7.365], [8.154, 10.308, 12.16], [2.795, 9.296, 5.711], [8.16, 0.699, 13.539], [5.598, 9.187, 6.291], [7.761, 7.934, 13.319], [0.24, 7.899, 5.845], [0.857, 9.227, 11.526], [7.763, 3.104, 21.7], [7.602, 10.198, 17.513], [0.915, 1.819, 13.432], [6.543, 7.96, 15.686], [7.762, 10.106, 21.701], [3.924, 1.351, 22.198], [6.744, 1.781, 18.995], [1.259, 6.6, 23.293], [7.807, 1.353, 23.658], [10.291, 6.602, 21.899], [10.29, 3.102, 21.901], [8.478, 3.097, 19.063], [2.554, 4.85, 23.669], [1.259, 3.1, 23.293], [0.627, 2.999, 15.09], [1.006, 8.858, 16.895], [9.044, 1.301, 19.975], [7.806, 4.852, 23.656], [6.514, 3.099, 23.287], [3.715, 8.216, 20.111], [9.176, 4.851, 22.185], [3.837, 6.506, 18.705], [5.207, 3.186, 19.457], [7.642, 10.306, 19.59], [0.113, 1.35, 23.714], [1.76, 6.466, 18.774], [9.062, 6.555, 17.99], [5.367, 1.349, 23.719], [5.375, 2.235, 14.961], [5.691, 9.826, 19.251], [1.26, 10.099, 23.294], [0.112, 4.852, 23.715], [2.513, 6.604, 21.712], [4.821, 2.715, 17.581], [9.828, 4.028, 16.131], [9.169, 4.836, 20.111], [6.261, 1.552, 16.849], [10.289, 10.1, 21.902], [3.966, 8.206, 17.375], [4.106, 1.531, 20.136], [5.037, 10.1, 21.906], [6.513, 6.599, 23.287], [2.554, 1.354, 23.67], [5.366, 8.349, 23.718], [2.8, 9.76, 16.286], [9.177, 1.351, 22.186], [2.534, 0.134, 18.153], [2.512, 3.105, 21.71], [7.764, 6.604, 21.7], [7.804, 6.428, 19.485], [2.845, 8.518, 14.781], [2.554, 8.353, 23.667], [3.926, 8.35, 22.196], [8.473, 8.437, 19.92], [5.894, 8.8, 17.442], [5.366, 4.85, 23.718], [7.806, 8.352, 23.655], [8.914, 4.928, 14.701], [3.66, 10.129, 19.594], [0.41, 7.08, 17.502], [0.112, 8.349, 23.715], [5.038, 3.1, 21.906], [4.983, 10.46, 16.572], [6.514, 10.099, 23.288], [9.177, 8.35, 22.185], [8.106, 2.666, 16.876], [10.246, 3.457, 18.121], [6.056, 7.07, 18.633], [5.038, 6.599, 21.904], [3.924, 4.85, 22.197], [2.512, 10.106, 21.711], [3.969, 4.771, 19.963], [1.234, 4.345, 19.86], [3.825, 5.403, 17.116], [9.976, 8.41, 11.967], [9.918, 0.12, 16.411], [3.095, 3.36, 15.886], [0.618, 5.668, 16.159], [8.453, 3.797, 13.386], [4.527, 6.929, 12.707], [4.258, 6.709, 15.105], [2.038, 0.712, 15.005], [10.472, 6.65, 14.006], [6.835, 4.429, 19.216], [2.579, 9.876, 13.593], [7.636, 8.03, 10.772], [6.162, 5.751, 11.403]]}, "structure_after_r2SCAN": {"cell_angstrom": [10.5, 10.5, 29.0], "elements": "O O O O O O Si O Si Si Si O O O O O Si Si Si O O O O O O Si Si Si O O O Si O O O O Si O O O O Si O O O O Si Si O O Si Si O O Si O O O O O Si Si Si Si O O O Si O O O Si O O Hf O O Hf O Hf O O O Hf O Hf O O O O Hf O Hf Hf Hf Hf O O O O O O Hf O O O Hf O Hf O O O O Hf O O Hf Hf O O O Hf O O Hf O Hf O O O Hf Hf O O O Hf Hf O O O O Hf O O Sr O O Sr Sr O Li O Sr O Sr O Li O Sr", "tags": "101110011011010001010010011000100001011110010000100011110011111001010101211122122221221112212111211211222111121122221212211221122111221221112221111111111111111", "positions_angstrom": [[8.128, 2.521, 10.09], [5.072, 6.774, 6.579], [5.583, 9.612, 10.333], [9.492, 0.955, 14.055], [1.802, 8.006, 11.837], [7.881, 7.636, 6.242], [1.552, 8.604, 6.584], [7.801, 10.232, 9.364], [3.04, 5.856, 9.793], [4.148, 9.952, 6.417], [7.589, 8.59, 14.892], [3.81, 7.224, 10.29], [2.979, 3.093, 6.486], [5.246, 0.92, 12.519], [3.766, 5.393, 8.309], [9.77, 1.144, 8.673], [4.413, 2.364, 6.718], [8.292, 8.727, 12.054], [8.202, 1.289, 9.077], [3.338, 4.746, 10.954], [1.189, 4.68, 8.068], [5.832, 3.13, 6.41], [1.03, 10.537, 12.403], [2.469, 7.542, 7.449], [9.342, 5.638, 5.52], [3.311, 4.004, 12.488], [4.675, 10.481, 11.365], [9.357, 4.074, 5.967], [6.7, 7.83, 8.433], [0.802, 9.751, 7.448], [1.466, 6.334, 9.791], [0.252, 5.694, 8.929], [4.373, 0.968, 5.869], [9.897, 6.681, 7.928], [2.63, 5.498, 5.986], [8.013, 4.624, 11.662], [3.447, 0.871, 8.871], [9.043, 8.329, 15.493], [0.66, 9.721, 9.962], [7.259, 2.126, 13.294], [10.004, 2.958, 11.988], [7.42, 2.819, 6.689], [1.883, 1.278, 8.687], [4.97, 3.556, 12.538], [0.444, 3.66, 5.879], [4.423, 2.023, 8.306], [1.805, 4.212, 6.611], [0.62, 0.262, 8.687], [7.334, 10.227, 14.616], [3.784, 10.035, 8.009], [9.432, 7.019, 6.388], [6.34, 7.835, 6.856], [3.809, 9.388, 12.124], [9.834, 4.74, 9.852], [6.872, 8.956, 9.632], [2.39, 2.696, 12.504], [8.34, 2.939, 5.281], [7.462, 1.465, 7.623], [2.96, 4.885, 13.767], [3.694, 0.825, 10.436], [5.603, 2.277, 13.364], [9.064, 3.7, 10.897], [3.441, 7.83, 11.822], [3.541, 6.37, 7.034], [8.438, 3.956, 7.365], [8.014, 10.317, 12.116], [2.795, 9.296, 5.711], [8.035, 0.696, 13.504], [5.598, 9.187, 6.291], [7.686, 7.939, 13.332], [0.24, 7.899, 5.845], [0.768, 9.251, 11.513], [7.263, 3.466, 21.603], [7.229, 10.476, 17.453], [0.776, 1.862, 13.428], [6.283, 8.081, 15.662], [7.262, 10.467, 21.604], [3.424, 1.712, 22.101], [6.301, 2.105, 18.964], [0.759, 6.962, 23.196], [7.306, 1.714, 23.561], [9.791, 6.964, 21.802], [9.79, 3.463, 21.804], [8.03, 3.423, 19.014], [2.054, 5.212, 23.572], [0.759, 3.462, 23.196], [0.264, 3.07, 15.064], [0.685, 9.164, 16.784], [8.602, 1.627, 19.885], [7.306, 5.214, 23.559], [6.013, 3.461, 23.19], [3.239, 8.572, 19.987], [8.676, 5.213, 22.088], [3.344, 6.836, 18.623], [4.747, 3.53, 19.359], [7.191, 10.641, 19.536], [-0.387, 1.712, 23.616], [1.285, 6.83, 18.553], [8.63, 6.919, 17.926], [4.867, 1.711, 23.622], [5.235, 2.388, 14.905], [5.245, 10.167, 19.102], [0.759, 10.461, 23.196], [-0.388, 5.213, 23.618], [2.013, 6.965, 21.615], [4.429, 2.975, 17.485], [9.449, 4.144, 16.071], [8.694, 5.179, 20.015], [5.885, 1.784, 16.832], [9.789, 10.462, 21.805], [3.63, 8.436, 17.228], [3.632, 1.896, 20.033], [4.537, 10.462, 21.809], [6.013, 6.961, 23.19], [2.054, 1.715, 23.573], [4.866, 8.711, 23.621], [2.504, 9.929, 16.178], [8.676, 1.712, 22.089], [2.217, 0.479, 17.959], [2.011, 3.466, 21.613], [7.264, 6.966, 21.603], [7.362, 6.759, 19.411], [2.571, 8.668, 14.671], [2.054, 8.714, 23.57], [3.426, 8.712, 22.099], [8.011, 8.779, 19.849], [5.552, 9.048, 17.358], [4.866, 5.212, 23.621], [7.305, 8.713, 23.558], [8.532, 4.977, 14.591], [3.232, 10.491, 19.49], [-0.085, 7.375, 17.231], [-0.388, 8.711, 23.618], [4.537, 3.462, 21.809], [4.673, 10.668, 16.415], [6.013, 10.461, 23.191], [8.677, 8.712, 22.088], [7.749, 2.864, 16.822], [9.827, 3.76, 18.085], [5.618, 7.376, 18.574], [4.538, 6.961, 21.807], [3.424, 5.212, 22.1], [2.011, 10.468, 21.614], [3.501, 5.116, 19.868], [0.741, 4.795, 19.799], [3.386, 5.638, 17.088], [9.876, 8.446, 11.943], [9.564, 0.401, 16.498], [2.703, 3.575, 15.903], [0.198, 5.816, 16.042], [8.352, 3.757, 13.283], [4.39, 6.964, 12.729], [3.995, 6.847, 15.105], [1.936, 0.94, 14.847], [10.151, 6.57, 13.843], [6.386, 4.749, 19.088], [2.523, 10.05, 13.496], [7.56, 8.021, 10.78], [6.05, 5.78, 11.512]]}, "run_times": ["melt and quench of 2 cells with the learned potential PET-MAD, 64 runs (159 atoms): 2,457 to 6,247 s each on 4 vCPUs (AMD EPYC, Intel Xeon).", "r²SCAN relaxation, 128 runs (159 atoms): 148 to 805 s each on 16 vCPUs (AMD EPYC, Intel Xeon).", "HSE06 single point, 4 runs (159 atoms): 485 to 818 s each on 16 vCPUs (AMD EPYC, Intel Xeon)."]}